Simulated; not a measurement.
{"formula": "V6RhSn", "space_group": "Pm-3", "property": "magnetic ground state among collinear orders", "method": {"name": "r²SCAN", "program": "dft", "known_error": "On metals of V to Ni other than oxides and halides in our tests, it told rightly whether a magnet has a net moment or is an antiferromagnet in 82 of 96, made strong magnets' net moments 14% too large on average, and gave moments to 13 of 22 that have no magnetic order. Its competing phases and elements may have used any of our builds. Put on one zero, their energies agreed within 0.13 meV per atom in nine of ten, but about one magnetic run in fifty ended in another state."}, "notes": ["The moments are spins alone, and a site's is that within a sphere whose radius is about 0.4 of its atom's shortest bond.", "The values with spin–orbit coupling rest on a further run, with no atom moved and the spins started along c. All the others leave it out.", "Plain r²SCAN's moments in the antiferromagnetic metals that we tested were about right where the measured ones are large, but 1 to 2 μB too high where those are about 2 μB or less. Plain r²SCAN also gives moments, small or large, to many metals that have no magnetic order."], "caution": "Some of these results are doubtful; see the notes after them.", "structure": {"cell": {"a": 4.85}, "sites": [["V", "6f", 0.2388, 0, 0.5], ["Rh", "1a", 0, 0, 0], ["Sn", "1b", 0.5, 0.5, 0.5]], "relaxed_in": "r²SCAN", "starting_structure": "a calculated one from the Open Quantum Materials Database"}, "values": {"magnetic_order": "antiferromagnetic", "kind_of_order_is_decided_in_this_method": false, "net_moment_μB_per_formula_unit": 0.0, "site_moments_μB": {"V": [0.49, -0.49]}, "with_spin_orbit": {"sizes_of_spin_moments_μB": {"V": 0.49}}, "without_it_on_the_same_k_points": {"sizes_of_spin_moments_μB": {"V": 0.5}}, "list_of_orders": [{"order": "the ground state's order (spins opposed in all of the V–V pairs at 2.31 Å and half at 2.97 Å)", "energy_meV_per_magnetic_atom": -1.3}, {"order": "spins opposed in all of the V–V pairs at 2.31 Å (0.4 μB on only 1/3 of the V)", "energy_meV_per_magnetic_atom": -0.4}, {"order": "no moments", "energy_meV_per_magnetic_atom": 0}]}, "ground_state": {"method": "r²SCAN", "program": "dft", "energy_above_hull_meV_per_atom": 75}, "notes_on_the_results": {"notes": ["By their coarse meshes of k-points, the list's energies can be several meV off.", "The magnetic order is undecided, since the lowest states are too close to rank with confidence. The values are for one of them. Spins are opposed in all of the V–V pairs at 2.32 Å and in all at 2.53 Å. The spins form alternating (111) layers, 1.5 Å apart. DFT often gives a metal weak moments that the real one lacks, so this one's may not be real.", "This is the lowest state found from 11 collinear starts. The list's distances and energies, per V, are from rougher runs with fewer k-points, on the structure relaxed from parallel spins. With the two compared states relaxed and with the full k-points, this state lies 2.4 meV per V below the state without moments."]}}